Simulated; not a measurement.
{"formula": "Mg2CdSe3", "space_group": "Cc", "property": "effective masses", "method": {"name": "r²SCAN+rVV10 without spin–orbit coupling or phonons, as the bare bands' conductivity masses, averaged over each edge's carriers at 300 K", "program": "The DFT code and BoltzTraP2 26.3.1", "known_error": "In our tests against HSE06 with spin–orbit coupling, r²SCAN's mean masses were 8% off for the electrons of 12 semiconductors and 13% off for the holes of nine, which were mostly too light."}, "notes": ["A carrier's mass is the harmonic mean over directions.", "The distance to the next band is the least at one k-point, among the states within 0.1 eV of the edge.", "The remaining notes are on the crystal's structure and ground state.", "The gap in r²SCAN+rVV10 is typically 20 to 30% too narrow, by our tests."], "values": {"electron_mass_mₑ": 0.2, "electron_masses_by_direction_mₑ": {"at 33° from the normal to the bc plane": 0.2, "along b": 0.2, "at 33° from c": 0.2}, "electron_density_of_states_mass_mₑ": 0.2, "effective_density_of_conduction_states_at_300_K_per_cm3": 2.2e+18, "conduction_bottom_at": "Γ", "distance_to_the_next_conduction_band_eV": 1.39, "hole_mass_mₑ": 1.2, "hole_masses_by_direction_mₑ": {"at 9° from the normal to the ab plane": 0.78, "at 9° from a": 1.4, "along b": 1.7}, "hole_density_of_states_mass_mₑ": 3.0, "effective_density_of_valence_states_at_300_K_per_cm3": 1.3e+20, "valence_top_at": "Γ", "distance_to_the_next_valence_band_eV": 0.0}, "structure": {"cell": {"a": 7.326, "b": 12.69, "c": 7.331, "beta": 109.49}, "sites": [["Mg", "4a", 0, 0.0829, 0], ["Mg", "4a", 0.002, 0.2487, 0.5], ["Cd", "4a", 0.0019, 0.4151, 0.001], ["Se", "4a", 0.3708, 0.0875, 0.1184], ["Se", "4a", 0.3732, 0.2551, 0.6288], ["Se", "4a", 0.3851, 0.4168, 0.1291]], "relaxed_in": "r²SCAN+rVV10", "starting_structure": "a calculated one from the Alexandria database"}, "ground_state": {"method": "r²SCAN+rVV10", "program": "dft", "energy_above_hull_meV_per_atom": 17, "magnetic_order": "none"}, "run_times": {"this_property": ["r²SCAN+rVV10 single point with band energies, 6 runs (12 atoms, 36 k-points): from 26 s (bands at 63 k-points) to 88 s (bands at 283 k-points) on 16 vCPUs, summing to 6.0 min.", "r²SCAN+rVV10 single point with band energies (12 atoms, 36 k-points, bands at 1 k-point): 37 s on 4 vCPUs (Intel Xeon).", "BoltzTraP2, band interpolation and Boltzmann transport (12 atoms, 6 bands, 706 irreducible k-points): 45 s on 4 vCPUs (AMD EPYC).", "Together these used 1.7 vCPU-hours."]}}